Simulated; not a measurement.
{"formula": "CaAg11Al", "space_group": "C2/m", "property": "relaxed structure and formation energy", "method": {"name": "r²SCAN", "program": "dft", "known_error": "On alloys and other crystals with few anions or none in our tests, it missed measured formation enthalpies by 0.05 eV per atom and volumes by 1.5% on average. Its competing phases and elements may have used any of our builds. Put on one zero, their energies agreed within 0.13 meV per atom in nine of ten, but about one magnetic run in fifty ended in another state."}, "notes": ["A learned potential took the relaxation's first steps, and DFT finished it. No distortion of lower symmetry was looked for, except any that an order of spins or orbitals brings, so the crystal may be unstable against one.", "The hull is built from a list of measured and predicted phases of these elements, in the same method. Most of those were relaxed by a learned potential and then loosely by DFT, which in a few left the potential's cell as it was.", "In our tests the cohesive energies of 22 transition metals missed by 0.4 eV per atom on average, and a compound carries its elements' errors in proportion.", "The states at the Fermi level are averaged over about 0.1 eV.", "A label such as Ag1 counts that element's sites, in the structure's order.", "The formation energy is relative to fcc Ca, fcc Ag and fcc Al.", "Our list of phases has no other structure of this formula, so none was compared."], "structure": {"cell": {"a": 5.397, "b": 13.416, "c": 7.152, "beta": 110.47}, "sites": [["Ca", "2a", 0, 0, 0], ["Ag", "2c", 0, 0, 0.5], ["Ag", "4e", 0.25, 0.25, 0], ["Ag", "8j", 0.0957, 0.3929, 0.2203], ["Ag", "8j", 0.1705, 0.1751, 0.3539], ["Al", "2d", 0, 0.5, 0.5]], "relaxed_in": "r²SCAN", "before_relaxation": {"source": "a calculated one from the Alexandria database", "space_group": "C2/m", "cell": {"a": 5.443, "b": 13.515, "c": 7.26, "beta": 110.3}, "sites": [["Ca", "2a", 0, 0, 0], ["Ag", "2c", 0, 0, 0.5], ["Ag", "4e", 0.25, 0.25, 0], ["Ag", "8j", 0.0955, 0.3933, 0.2205], ["Ag", "8j", 0.1705, 0.1748, 0.3535], ["Al", "2d", 0, 0.5, 0.5]]}}, "values": {"formation_energy_eV_per_atom": -0.088, "energy_above_hull_meV_per_atom": 15, "cohesive_energy_eV_per_atom": 2.95, "band_gap_eV": 0.0, "states_at_fermi_level_per_eV_per_atom": 0.29, "unenhanced_sommerfeld_coefficient_mJ_per_K2_per_mol_of_atoms": 0.69, "density_g_per_cm3": 8.58, "volume_Å3_per_atom": 18.66, "magnetic_order": "none", "dimensions_of_bonding": 3, "is_polar": false, "nearest_neighbours_Å": {"Ag–Al": 2.66, "Ag–Ag": 2.7, "Ca–Ag": 3.34}, "neighbours": {"Ca": "18 Ag at 3.34 to 3.62 Å and 2 Al at 3.65 Å", "Ag1": "2 Al at 2.70 Å, 8 Ag (4 at 2.79 and 4 at 2.85 Å) and 2 Ca at 3.58 Å [icosahedron]", "Ag2": "10 Ag at 2.70 to 2.92 Å and 2 Ca at 3.62 Å [icosahedron]", "Ag3": "1 Al at 2.66 Å, 9 Ag at 2.75 to 3.06 Å and 2 Ca at 3.37 and 3.42 Å [distorted icosahedron]", "Ag4": "12 Ag at 2.81 to 3.44 Å, 1 Al at 2.91 Å and 1 Ca at 3.34 Å", "Al": "10 Ag (4 at 2.66, 2 at 2.70 and 4 at 2.91 Å) and 2 Ca at 3.65 Å [icosahedron]"}, "lowest_mixture_of_other_formulas": [{"formula": "Ag", "share_of_atoms": 0.538}, {"formula": "CaAg4Al", "space_group": "Cmmm", "share_of_atoms": 0.462, "formation_energy_eV_per_atom": -0.223, "structure_is_by_analogy": true}], "energy_above_that_mixture_meV_per_atom": 15}, "notes_on_the_results": {"notes": ["The relaxed crystal is itself among the listed phases, one from Alexandria.", "No lower state came from starting with parallel spins."]}, "run_times": {"relaxation_and_ground_state": ["The learned potential PET-MAD, first guess at the structure, which DFT may not use (13 atoms): 11 s on 4 vCPUs (AMD EPYC).", "r²SCAN single point, 2 runs (13 atoms): 12 s (40 k-points, spin-polarised) and 20 s (160 k-points, light settings) on 4 vCPUs (AMD EPYC).", "r²SCAN single point, 3 runs (13 atoms): from 10 s (160 k-points, spin-polarised, light settings) to 14 s (420 k-points) on 16 vCPUs (AMD EPYC), summing to 37 s.", "r²SCAN relaxation, 2 runs (13 atoms, 5 steps): 18 s (192 k-points) and 31 s (420 k-points) on 16 vCPUs (AMD EPYC).", "r²SCAN single point with band energies (13 atoms, 240 k-points, bands at 294 k-points): 26 s on 16 vCPUs (AMD EPYC).", "Together these used 33 vCPU-minutes."]}}